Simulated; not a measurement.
{"formula": "Sr3Pt2P3", "space_group": "Cmcm", "property": "plasma frequency and Fermi velocity", "method": {"name": "r²SCAN", "program": "The DFT code and BoltzTraP2 26.3.1", "known_error": "In our tests on 28 metals, its plasma frequencies missed the measured ones by 13% in the median and were mostly too high, most of all in the magnets Fe and FeSn, at 1.7 and 2.6 times the measured."}, "notes": ["BoltzTraP2 interpolated the bands from 114 irreducible k-points. The sums over the Fermi surface are at 300 K, without spin–orbit coupling. The plasma frequency is Drude's, unscreened. All electrons are taken to have one mean free path λ, which isn't calculated. Correlations that make electrons heavier are left out."], "structure": {"cell": {"a": 4.217, "b": 11.125, "c": 15.496}, "sites": [["Sr", "4c", 0, 0.0467, 0.25], ["Sr", "8f", 0, 0.3438, 0.094], ["Pt", "8f", 0, 0.3712, 0.6168], ["P", "4c", 0, 0.7525, 0.25], ["P", "8f", 0, 0.0698, 0.0539]], "relaxed_in": "r²SCAN", "starting_structure": "a calculated one from the Alexandria database"}, "values": {"plasma_frequency_eV": 2.54, "rms_fermi_velocity_1e5_m_per_s": 4.48, "resistivity_times_mean_free_path_1e-16_ohm_m2": 38.7, "lowest_plasma_frequency_eV": 1.24, "highest_plasma_frequency_eV": 4.03, "resistivity_times_mean_free_path_along_best_axis_1e-16_ohm_m2": 17.3, "resistivity_times_mean_free_path_along_worst_axis_1e-16_ohm_m2": 139}, "ground_state": {"method": "r²SCAN", "program": "dft", "energy_above_hull_meV_per_atom": 72, "magnetic_order": "none"}, "notes_on_the_results": {"notes": ["The plasma frequency is 4.03 eV along a, 1.26 along c and 1.24 along b, with a root mean square of 2.54. On their own k-mesh, these sums have 0.28 states per eV and atom at the Fermi level.", "The resistivity times λ is 17.3 × 10⁻¹⁶ Ω m² along a, 79.1 along b and 139 along c, with a harmonic mean of 38.7."]}, "run_times": {"this_property": ["r²SCAN single point with band energies, 3 runs (16 atoms, 180 k-points): from 8 s (bands at 54 k-points) to 59 s (bands at 320 k-points) on 16 vCPUs, summing to 81 s.", "BoltzTraP2, band interpolation and Boltzmann transport, 2 runs (16 atoms): 3 s (6 bands, 54 irreducible k-points) and 3 s (5 bands, 114 irreducible k-points) on 4 vCPUs (Intel Xeon).", "Together these used 22 vCPU-minutes."]}}